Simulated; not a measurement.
{"formula": "Ba2IrN", "space_group": "I-42d", "property": "optical response and colour of a metal", "method": {"name": "r²SCAN+rVV10", "program": "dft", "known_error": "In our tests on 21 metals, its reflectance near 633 nm missed the measured one by 4 percentage points in the median, but by 19 to 28 in copper, TiN and AuAl₂, and in an earlier test by 38 in VN."}, "notes": ["The spectrum is that of independent particles, without local fields or spin–orbit coupling. The free electrons' damping isn't calculated, but taken as 0.1 eV. The transitions between bands are smeared by 0.1 eV, and their lifetimes, which would smooth peaks and dips, are left out.", "A reflectance is a flat surface's at normal incidence, and the colour is that of its mirror reflection in daylight. They and ε are means over polarisations. The film is free-standing and has that mean ε, and the sunlight is AM1.5G. The sphere is far smaller than the wavelength, and a value for a range is a mean over photon energy. The dip is the lowest clear local minimum from 390 to 750 nm, and its place is only rough.", "The lowest plasmon is taken as the first energy at which ε₁ rises through zero with an ε₂ under 2, or under 5 if that zero is sharp. The strongest peak of energy loss can lie far higher. Over 8 eV ε₁ often grazes zero, so the plasmon can be many eV wide, and another zero could have counted. Its energy hasn't been tested against measurement."], "values": {"unscreened_plasma_energy_of_free_electrons_eV": 3.42, "least_unscreened_plasma_energy_over_polarisations_eV": 1.75, "polarisation_of_plasmon_and_onset": "along c", "lowest_plasmon_eV": 10.1, "interband_onset_eV": null, "reflectance_percent": {"450 nm": 40, "550 nm": 35, "633 nm": 38, "650 nm": 39}, "permittivity_at_633_nm": {"ε1": -0.52, "ε2": 8.4}, "dip_in_reflectance": {"wavelength_nm": 550, "reflectance_percent": 35}, "interband_ε2": {"0.5 eV": 26, "0.75 eV": 34, "1 eV": 18, "1.25 eV": 10, "1.5 eV": 8.7, "2 eV": 8.3, "3 eV": 4.9, "5 eV": 3.4}, "plasmonic_quality_−ε1/ε2_at_633_nm": 0.06, "colour_CIELAB": {"L*": 67, "a*": 2, "b*": -3, "C*": 4}, "sunlight_absorbed_by_an_opaque_piece_percent": 53, "daylight_through_a_10_nm_film_percent": 49, "width_of_hyperbolic_range_eV": 0.0, "absorption_of_a_small_sphere_in_water_um2_per_um3": {"400 to 700 nm": 26, "700 to 1350 nm": 11}, "mean_interband_ε2_from_800_to_2500_nm": 20}, "structure": {"cell": {"a": 11.274, "c": 3.782}, "sites": [["Ba", "8d", 0.4592, 0.25, 0.125], ["Ir", "4a", 0, 0, 0], ["N", "4b", 0, 0, 0.5]], "relaxed_in": "r²SCAN+rVV10", "starting_structure": "a calculated one from the Open Quantum Materials Database"}, "ground_state": {"method": "r²SCAN+rVV10", "program": "dft", "energy_above_hull_meV_per_atom": 29, "magnetic_order": "none"}, "notes_on_the_results": {"notes": ["The free electrons' plasma energy is 3.42 eV (1.7 across c and 5.4 along c). The plasmon is given for light polarised along c, where the crystal conducts best. That polarisation's ε₁ first rises through zero at 4.25 eV, but with an ε₂ of 3.2 that is too damped to count as a plasmon. With such a loss a zero counts only if its width is under a fifth of its energy, and this one's width is 1.93 eV. The lowest zero that is sharp, or has little loss, is the plasmon at 10.10 eV.", "Up to 8 eV, the mean ε₂ of the transitions between bands has local peaks of 34 at 0.8 eV and 2.9 at 6.8 eV. For light polarised along c, the ε₂ of the transitions between bands is already over 1 at 0.3 eV, the lowest energy that is looked at, so no onset is given. A clear window, in which it stays under 1 just above the plasmon, is looked for only where the plasmon lies under 5 eV.", "At 633 nm, by axis, ε is 1.0 + 5.9i across c and −3.7 + 13i along c. Depending on the polarisation, it reflects 30% across c and 53% along c, a contrast of 23 points.", "Between 0.5 and 5 eV, a small sphere of it in water absorbs with its most prominent peak at 3.31 eV, where its cross-section for each volume is 59 μm² per μm³ and ε is −2.8 + 2.8i for the polarisation that absorbs most. By 5 eV that cross-section has risen further, to 74. The sphere's plasmon needs ε₁ near −3.5 and a small ε₂.", "From 1.42 eV to 4.25 eV, ε₁ is negative for one polarisation and positive for another, and that is the widest of several such stretches. But to count as hyperbolic it has to be larger in size than ε₂ in both, and no such range is 0.05 eV wide. Within that stretch it comes nearest at 2.36 eV, where ε is 3.6 + 5.3i across c and −7.3 + 11i along c.", "The remaining notes are on the crystal's structure and ground state.", "The crystal lies 29 meV per atom above another structure of this formula, one from Alexandria in space group P4/mmm."]}, "run_times": {"this_property": ["r²SCAN+rVV10 single point with independent-particle optics (8 atoms, 375 k-points, 140 bands, k·p interpolation between the k-points): 1.9 min on 4 vCPUs (Intel Xeon)."]}}